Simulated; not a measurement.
{"material": "amorphous Ti₀.₉Ta₀.₁O₂.₀₅ on 3C-SiC", "family": "amorphous insulators on silicon, germanium and other cubic channels", "design": {"channel": "3C-SiC", "host": "Ti", "guest": "Ta", "share": 0.1, "nitrogen": 0}, "what": "one cell of amorphous Ti₀.₉Ta₀.₁O₂.₀₅", "formula": "Ta4Ti31O72", "method": "Quenched from the melt with the learned potential PET-MAD, which also gave the vibrations, and relaxed with its cell in r²SCAN (our DFT code). The gap with vibrations is from one snapshot, so its difference from the gap at rest is noisy. A gap is at Γ. It passes over one filled level for every 20 anions, and up to as many empty ones that are spread over fewer than ten atoms. Our DFT code is version 0.2.0, and VASP is version 6.6.1, in our patched build r10. PET-MAD gives forces in two ways, as the gradient of its energy and by a quicker direct prediction, which needn't agree with it. This cell was quenched with the gradient, and the glasses in the method's own check against measurements with the direct forces. The optical permittivity is from r²SCAN in VASP.", "check_against_measurements": {"summary": "This method failed its check, against internal photoemission from one group on 12 channels and photoemission from seven groups on silicon. Between channels, a change in the insulator's conduction edge over the channel's valence edge was 0.68 eV off (root mean square), where 0.5 was allowed and predicting no change gives 0.70. A change of insulator was 0.69 eV off for electrons, against 0.64, and 0.87 for holes, against 0.92. Without silica, both were about twice as far off as predicting no change. Against internal photoemission, the conduction edges of insulators other than silica lay 0.5 eV too low on silicon, on average, and 0.5 eV too high on germanium. Barriers for holes were 0.7 eV too high on average, and Al₂O₃'s and HfO₂'s on silicon 0.9 to 2.3 eV too high. Nine of the alloy channels weren't compared, SiGe among them. The channel's gap, which the barrier for electrons subtracts, is unchecked, as are the density, the permittivity and the bonds.", "properties": {}}, "caveats": ["By our own rule, a cell is partly crystallised if its cations' strongest Bragg peak is over half a perfect crystal's. Glassy ones have 0.15 to 0.4 of it, and some lie between.", "The hybrid's gaps of these glasses can miss those of real films by about 2 eV either way. Silica's is 9.9 eV against a measured 8.9 (Afanas'ev and Stesmans, 2000)."], "quench_ps": 13.8, "partly_crystallised": false, "density_g_cm3": 3.77, "optical_permittivity_zz": 4.479, "gap_ev": {"r2scan": 3.276, "hse06": 4.467, "dielectric_dependent_pbe0": 4.978, "dielectric_dependent_pbe0_with_vibrations": 4.557}, "cations": {"Ta": {"anions_around": 5.5, "median_bond_angstrom": 1.931}, "Ti": {"anions_around": 5.097, "median_bond_angstrom": 1.902}}, "largest_force_left_ev_angstrom": 0.054, "structure_from_learned_potential": {"lattice_angstrom": [[11.499, 0.0, 0.0], [0.0, 11.499, 0.0], [0.0, 0.0, 11.499]], "sites_fractional": [["Ti", 0.6013, 0.9782, 0.2047], ["O", 0.1398, 0.8067, 0.6178], ["O", 0.7099, 0.0573, 0.1288], ["Ti", 0.6345, 0.419, 0.399], ["O", 0.2184, 0.3423, 0.786], ["O", 0.4264, 0.4469, 0.095], ["O", 0.6354, 0.8088, 0.5988], ["O", 0.8612, 0.2337, 0.6149], ["O", 0.0468, 0.9612, 0.0878], ["O", 0.2464, 0.0391, 0.7028], ["O", 0.9499, 0.7981, 0.4817], ["O", 0.1456, 0.7713, 0.2404], ["O", 0.3576, 0.8397, 0.7259], ["O", 0.788, 0.4506, 0.4112], ["Ti", 0.0719, 0.3712, 0.8758], ["Ta", 0.0265, 0.0771, 0.9707], ["Ti", 0.2034, 0.1709, 0.7891], ["O", 0.245, 0.6099, 0.7765], ["Ti", 0.9451, 0.4622, 0.3973], ["Ti", 0.6719, 0.9711, 0.6262], ["O", 0.4249, 0.6791, 0.6049], ["Ti", 0.5284, 0.3716, 0.9923], ["Ti", 0.743, 0.264, 0.7261], ["O", 0.8778, 0.7376, 0.2267], ["O", 0.9176, 0.608, 0.6], ["O", 0.9235, 0.4276, 0.9037], ["O", 0.7683, 0.8749, 0.8733], ["Ti", 0.4409, 0.3019, 0.7254], ["O", 0.0207, 0.5999, 0.3639], ["O", 0.0457, 0.9206, 0.3455], ["O", 0.2575, 0.5385, 0.1765], ["O", 0.8555, 0.083, 0.9405], ["Ti", 0.5094, 0.1395, 0.4415], ["Ti", 0.7216, 0.7293, 0.8947], ["O", 0.5658, 0.454, 0.2657], ["Ti", 0.2601, 0.3823, 0.1269], ["O", 0.3851, 0.7101, 0.1389], ["O", 0.7904, 0.2827, 0.1036], ["O", 0.4602, 0.3896, 0.8517], ["Ti", 0.7996, 0.4066, 0.0085], ["Ta", 0.9989, 0.211, 0.536], ["O", 0.5672, 0.7239, 0.8368], ["Ta", 0.8833, 0.5464, 0.7498], ["Ti", 0.3912, 0.9995, 0.7817], ["Ti", 0.3284, 0.1229, 0.2386], ["Ti", 0.0447, 0.2441, 0.2397], ["O", 0.4926, 0.0715, 0.2855], ["Ti", 0.8888, 0.6526, 0.0712], ["O", 0.3755, 0.1734, 0.8043], ["O", 0.5901, 0.2771, 0.6871], ["Ti", 0.8147, 0.7376, 0.5758], ["Ti", 0.3715, 0.8635, 0.0625], ["Ti", 0.4058, 0.5416, 0.5237], ["O", 0.1608, 0.3881, 0.006], ["Ti", 0.854, 0.9803, 0.7973], ["O", 0.5888, 0.2674, 0.4246], ["O", 0.9857, 0.1758, 0.3801], ["O", 0.5794, 0.6694, 0.2474], ["O", 0.7856, 0.4275, 0.713], ["O", 0.682, 0.8846, 0.3029], ["O", 0.8241, 0.8975, 0.647], ["O", 0.2328, 0.58, 0.5634], ["O", 0.0061, 0.9746, 0.8327], ["O", 0.8677, 0.6369, 0.9029], ["O", 0.5403, 0.9547, 0.7273], ["O", 0.1605, 0.2116, 0.5994], ["O", 0.0211, 0.3759, 0.5063], ["O", 0.0521, 0.4835, 0.7445], ["O", 0.7408, 0.0856, 0.7302], ["Ti", 0.1373, 0.9454, 0.2156], ["O", 0.654, 0.4656, 0.9834], ["O", 0.2349, 0.7923, 0.0118], ["O", 0.425, 0.1304, 0.5856], ["O", 0.0069, 0.041, 0.5784], ["O", 0.0145, 0.1968, 0.089], ["O", 0.7368, 0.7234, 0.0518], ["O", 0.1784, 0.3283, 0.2482], ["O", 0.7551, 0.2749, 0.8811], ["O", 0.0409, 0.22, 0.8383], ["O", 0.1888, 0.0978, 0.928], ["O", 0.5742, 0.2231, 0.0111], ["O", 0.7494, 0.6958, 0.4351], ["O", 0.3813, 0.5653, 0.3672], ["O", 0.049, 0.6468, 0.0666], ["O", 0.2208, 0.9772, 0.4757], ["Ti", 0.7154, 0.7359, 0.2869], ["Ti", 0.2714, 0.108, 0.5384], ["O", 0.7662, 0.6724, 0.727], ["O", 0.3901, 0.9535, 0.9257], ["O", 0.3457, 0.2328, 0.1353], ["O", 0.5271, 0.8924, 0.1032], ["Ti", 0.5169, 0.7829, 0.7033], ["O", 0.5552, 0.4989, 0.5106], ["Ti", 0.1947, 0.6805, 0.116], ["Ti", 0.9989, 0.7485, 0.3314], ["Ti", 0.7284, 0.1682, 0.0188], ["Ta", 0.4453, 0.5731, 0.2177], ["O", 0.3052, 0.9593, 0.1762], ["O", 0.8462, 0.5141, 0.1175], ["O", 0.9612, 0.3746, 0.2694], ["O", 0.3626, 0.4116, 0.625], ["Ti", 0.2104, 0.4842, 0.6912], ["O", 0.3391, 0.1734, 0.3957], ["O", 0.6266, 0.0411, 0.4965], ["Ti", 0.2613, 0.722, 0.6614], ["Ti", 0.0708, 0.916, 0.5166], ["O", 0.1642, 0.1015, 0.2496]]}, "structure_after_r2scan": {"lattice_angstrom": [[11.651, -0.005, 0.006], [-0.005, 11.726, -0.124], [0.006, -0.124, 10.833]], "sites_fractional": [["Ti", 0.6007, 0.9695, 0.1867], ["O", 0.1465, 0.8149, 0.6147], ["O", 0.7283, 0.0357, 0.1361], ["Ti", 0.6363, 0.3858, 0.3893], ["O", 0.2215, 0.3534, 0.7801], ["O", 0.4237, 0.4565, 0.1354], ["O", 0.6408, 0.8055, 0.592], ["O", 0.8392, 0.2267, 0.5992], ["O", 0.07, 0.9623, 0.1046], ["O", 0.2414, 0.0387, 0.686], ["O", 0.9511, 0.791, 0.4898], ["O", 0.1479, 0.7869, 0.2497], ["O", 0.3641, 0.85, 0.7164], ["O", 0.7827, 0.4347, 0.4093], ["Ti", 0.0642, 0.3715, 0.8614], ["Ta", 0.0319, 0.0661, 0.9853], ["Ti", 0.2012, 0.1854, 0.7572], ["O", 0.2485, 0.6323, 0.791], ["Ti", 0.9356, 0.4707, 0.4189], ["Ti", 0.6794, 0.9669, 0.625], ["O", 0.4307, 0.6829, 0.6033], ["Ti", 0.5375, 0.3429, 0.0704], ["Ti", 0.7337, 0.2573, 0.7303], ["O", 0.8746, 0.7451, 0.2219], ["O", 0.904, 0.5872, 0.5797], ["O", 0.9191, 0.4225, 0.9021], ["O", 0.7763, 0.8673, 0.8869], ["Ti", 0.4359, 0.3279, 0.7682], ["O", 0.0104, 0.6019, 0.3562], ["O", 0.0175, 0.9306, 0.3489], ["O", 0.2511, 0.5645, 0.134], ["O", 0.8678, 0.0791, 0.9473], ["Ti", 0.5202, 0.1227, 0.4395], ["Ti", 0.721, 0.7274, 0.896], ["O", 0.5906, 0.3551, 0.2363], ["Ti", 0.2632, 0.3954, 0.1167], ["O", 0.3752, 0.7471, 0.1519], ["O", 0.798, 0.2735, 0.1252], ["O", 0.4438, 0.3726, 0.9203], ["Ti", 0.7994, 0.3936, 0.0229], ["Ta", 0.9939, 0.2188, 0.5609], ["O", 0.5701, 0.7267, 0.8387], ["Ta", 0.8782, 0.5358, 0.7456], ["Ti", 0.3923, 0.0114, 0.7552], ["Ti", 0.3398, 0.1366, 0.2266], ["Ti", 0.0574, 0.2572, 0.2499], ["O", 0.5029, 0.075, 0.2699], ["Ti", 0.8903, 0.6453, 0.0759], ["O", 0.3675, 0.1845, 0.7728], ["O", 0.5796, 0.2821, 0.7217], ["Ti", 0.8097, 0.7304, 0.5649], ["Ti", 0.3656, 0.8888, 0.046], ["Ti", 0.4102, 0.5458, 0.5246], ["O", 0.1484, 0.3825, 0.0034], ["Ti", 0.8598, 0.9724, 0.8029], ["O", 0.5928, 0.2538, 0.4654], ["O", 0.0021, 0.1856, 0.3915], ["O", 0.5758, 0.6247, 0.2375], ["O", 0.7784, 0.4197, 0.7141], ["O", 0.644, 0.8528, 0.2853], ["O", 0.8256, 0.8915, 0.647], ["O", 0.2334, 0.5864, 0.5672], ["O", 0.009, 0.9595, 0.8413], ["O", 0.8593, 0.6295, 0.9042], ["O", 0.549, 0.9539, 0.7307], ["O", 0.1769, 0.2099, 0.5766], ["O", 0.0077, 0.3802, 0.5326], ["O", 0.0545, 0.4999, 0.7527], ["O", 0.7438, 0.0788, 0.737], ["Ti", 0.1441, 0.9623, 0.2572], ["O", 0.6521, 0.435, 0.0086], ["O", 0.2412, 0.8042, 0.9866], ["O", 0.4253, 0.0624, 0.5657], ["O", 0.0054, 0.0457, 0.5934], ["O", 0.0144, 0.1944, 0.0986], ["O", 0.7271, 0.7082, 0.0664], ["O", 0.1941, 0.3474, 0.2489], ["O", 0.7669, 0.264, 0.8918], ["O", 0.0347, 0.2434, 0.7575], ["O", 0.1619, 0.1323, 0.9107], ["O", 0.5866, 0.1974, 0.0298], ["O", 0.7512, 0.6865, 0.4171], ["O", 0.3597, 0.5869, 0.3679], ["O", 0.0447, 0.666, 0.0611], ["O", 0.2042, 0.9724, 0.4404], ["Ti", 0.7038, 0.7178, 0.2572], ["Ti", 0.2733, 0.094, 0.5167], ["O", 0.7666, 0.6655, 0.722], ["O", 0.3718, 0.9898, 0.914], ["O", 0.3622, 0.2487, 0.1218], ["O", 0.5256, 0.9027, 0.0637], ["Ti", 0.5212, 0.7905, 0.7004], ["O", 0.5435, 0.4891, 0.4735], ["Ti", 0.1895, 0.7072, 0.1017], ["Ti", 0.9989, 0.7478, 0.3263], ["Ti", 0.7393, 0.1589, 0.0336], ["Ta", 0.4168, 0.6046, 0.2119], ["O", 0.3104, 0.9762, 0.1749], ["O", 0.8524, 0.5107, 0.1295], ["O", 0.9752, 0.3819, 0.2846], ["O", 0.378, 0.4448, 0.6566], ["Ti", 0.2181, 0.5032, 0.7053], ["O", 0.3572, 0.1785, 0.3948], ["O", 0.6423, 0.03, 0.483], ["Ti", 0.2651, 0.7314, 0.661], ["Ti", 0.058, 0.9192, 0.5233], ["O", 0.1798, 0.1211, 0.2539]]}, "run_times": ["r²SCAN and HSE06 on the channel's crystal in our DFT code (8 atoms): 9 s on 16 vCPUs (AMD EPYC).", "melt and quench of the insulator on the channel with PET-MAD, 10 runs (223 atoms): 997 to 1,566 s each on 16 vCPUs (AMD EPYC).", "r²SCAN relaxation of the stack in our DFT code, 10 runs (223 atoms): 103 to 245 s each on 16 vCPUs (AMD EPYC, Intel Xeon).", "melt, quench and vibrations of the glass with PET-MAD, on its energy's gradient, 6 runs (107 atoms): 3,656 to 4,447 s each on 4 vCPUs (AMD EPYC).", "r²SCAN relaxation of the glass in our DFT code, 6 runs (107 atoms): 217 to 1,549 s each on 16 vCPUs (AMD EPYC, Intel Xeon).", "levels of the glass in our DFT code, once with HSE06 and twice with dielectric-dependent PBE0, 6 runs (107 atoms): 373 to 1,463 s each on 16 vCPUs (AMD EPYC, Intel Xeon)."]}